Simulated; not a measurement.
{"formula": "LaCo3Si2", "space_group": "P6/mmm", "property": "relaxed structure and formation energy", "method": {"name": "r²SCAN", "program": "dft", "known_error": "On alloys and other crystals with few anions or none in our tests, it missed measured formation enthalpies by 0.05 eV per atom and volumes by 1.5% on average. Its competing phases and elements may have used any of our builds. Put on one zero, their energies agreed within 0.13 meV per atom in nine of ten, but about one magnetic run in fifty ended in another state."}, "notes": ["A learned potential took the relaxation's first steps, and DFT finished it. No distortion of lower symmetry was looked for, except any that an order of spins or orbitals brings, so the crystal may be unstable against one.", "The hull is built from a list of measured and predicted phases of these elements, in the same method. Most of those were relaxed by a learned potential and then loosely by DFT, which in a few left the potential's cell as it was.", "In our tests the cohesive energies of 22 transition metals missed by 0.4 eV per atom on average, and a compound carries its elements' errors in proportion.", "The states at the Fermi level are averaged over about 0.1 eV.", "The formation energy is relative to double hcp La, ferromagnetic fcc Co (lower in r²SCAN than its usual form) and diamond Si.", "r²SCAN puts the magnetic metals Cr, Fe and Co too low in energy beside many of their compounds, so one that has been made can seem unstable, most of all where that element is among its competing phases. In our tests, the formation energies of CoSb, Co₂P, Zr₂Co, HfCo₂, FeGe, FeSi and Cr₃Si lay about 0.1 to 0.2 eV per atom above measured ones, but those of Pt's alloys with Cr or Fe (CrPt₃, FePt, FePt₃ and Fe₃Pt) lay about as far below.", "This is the lowest state found from seven collinear starts."], "structure": {"cell": {"a": 5.36, "c": 3.436}, "sites": [["La", "1a", 0, 0, 0], ["Co", "3g", 0.5, 0, 0.5], ["Si", "2c", "1/3", "2/3", 0]], "relaxed_in": "r²SCAN", "before_relaxation": {"source": "a calculated one from the Alexandria database", "space_group": "P6/mmm", "cell": {"a": 5.371, "c": 3.489}, "sites": [["La", "1a", 0, 0, 0], ["Co", "3g", 0.5, 0, 0.5], ["Si", "2c", "1/3", "2/3", 0]]}}, "values": {"formation_energy_eV_per_atom": -0.471, "energy_above_hull_meV_per_atom": 73, "cohesive_energy_eV_per_atom": 5.05, "band_gap_eV": 0.0, "states_at_fermi_level_per_eV_per_atom": 0.34, "unenhanced_sommerfeld_coefficient_mJ_per_K2_per_mol_of_atoms": 0.8, "density_g_per_cm3": 7.22, "volume_Å3_per_atom": 14.25, "magnetic_order": "none", "dimensions_of_bonding": 3, "is_polar": false, "nearest_neighbours_Å": {"Co–Si": 2.31, "La–Si": 3.09}, "neighbours": {"La": "6 Si at 3.09 Å, 12 Co at 3.18 Å and 2 La at 3.44 Å", "Co": "4 Si at 2.31 Å, 4 Co at 2.68 Å and 4 La at 3.18 Å", "Si": "6 Co at 2.31 Å, 3 Si at 3.09 Å and 3 La at 3.09 Å"}, "lowest_mixture_of_other_formulas": [{"formula": "LaCo2Si2", "space_group": "I4/mmm", "share_of_atoms": 0.833, "formation_energy_eV_per_atom": -0.653, "structure_is_from": "the Materials Project"}, {"formula": "Co", "share_of_atoms": 0.167}], "energy_above_that_mixture_meV_per_atom": 73}, "notes_on_the_results": {"notes": ["Another structure of this formula, one built by analogy with a form of ErCo₃Si₂, in space group Imma, lies 36 meV per atom below the crystal. That structure has a formation energy of −0.507 eV per atom and 14.1 Å³ per atom, and is listed with 12 atoms in its primitive cell. On its own mesh of k-points, that structure's gap is zero in r²SCAN."]}, "run_times": {"relaxation_and_ground_state": ["The learned potential PET-OMat, first guess at the structure, which DFT may not use (6 atoms): 10 s on 4 vCPUs (AMD EPYC).", "r²SCAN single point, 12 runs: from 6 s (6 atoms, 490 k-points, light settings) to 34 s (12 atoms, 240 k-points, spin-polarised, light settings) on 4 vCPUs (AMD EPYC), summing to 2.9 min.", "r²SCAN single point, 2 runs (12 atoms, 700 k-points, spin-polarised): 33 to 35 s each on 16 vCPUs (AMD EPYC).", "r²SCAN relaxation (6 atoms, 539 k-points, 5 steps): 11 s on 4 vCPUs (AMD EPYC).", "r²SCAN single point with band energies (6 atoms, 768 k-points, bands at 204 k-points): 11 s on 4 vCPUs (AMD EPYC).", "Together these used 32 vCPU-minutes."]}}